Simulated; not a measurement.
{"formula": "Ni14GaSn", "space_group": "P4/mmm", "property": "magnetic ground state among collinear orders", "method": {"name": "r²SCAN", "program": "dft", "known_error": "On metals of V to Ni other than oxides and halides in our tests, it told rightly whether a magnet has a net moment or is an antiferromagnet in 82 of 96, made strong magnets' net moments 14% too large on average, and gave moments to 13 of 22 that have no magnetic order. Its competing phases and elements may have used any of our builds. Put on one zero, their energies agreed within 0.13 meV per atom in nine of ten, but about one magnetic run in fifty ended in another state."}, "notes": ["The moments are spins alone, and a site's is that within a sphere whose radius is about 0.4 of its atom's shortest bond.", "A label such as Ni1 counts that element's sites, in the structure's order.", "The values with spin–orbit coupling rest on a further run, with no atom moved and the spins started along c. All the others leave it out.", "Moments that are too large can reverse the polarisation's sign, as they do in iron.", "In our tests r²SCAN made most magnetic metals' net moments too large, a few by over half. A weak moment can be several times too large, and even a large one may not be real."], "caution": "Some of these results are doubtful; see the notes after them.", "values": {"magnetic_order": "ferromagnetic", "kind_of_order_is_decided_in_this_method": false, "net_moment_μB_per_formula_unit": 8.11, "magnetisation_T": 0.53, "site_moments_μB": {"Ni1": 0.91, "Ni2": 0.95, "Ni3": 0.29, "Ni4": 0.8, "Ni5": 0.61}, "spin_polarisation_at_fermi_level_percent": -73, "with_spin_orbit": {"sizes_of_spin_moments_μB": {"Ni": {"from": 0.25, "to": 0.92}}, "net_spin_moment_μB_per_formula_unit": 7.64}, "without_it_on_the_same_k_points": {"sizes_of_spin_moments_μB": {"Ni": {"from": 0.25, "to": 0.92}}, "net_spin_moment_μB_per_formula_unit": 7.67}, "list_of_orders": [{"order": "parallel spins", "energy_meV_per_magnetic_atom": 0}, {"order": "spins opposed in all of the Ni5–Ni5 pairs at 3.71 Å", "energy_meV_per_magnetic_atom": 3.1}, {"order": "no moments", "energy_meV_per_magnetic_atom": 65}]}, "structure": {"cell": {"a": 5.041, "c": 7.065}, "sites": [["Ni", "1a", 0, 0, 0], ["Ni", "1c", 0.5, 0.5, 0], ["Ni", "2e", 0, 0.5, 0.5], ["Ni", "2f", 0, 0.5, 0], ["Ni", "8r", 0.2458, 0.2458, 0.2378], ["Ga", "1b", 0, 0, 0.5], ["Sn", "1d", 0.5, 0.5, 0.5]], "relaxed_in": "r²SCAN", "starting_structure": "a calculated one from the Alexandria database"}, "ground_state": {"method": "r²SCAN", "program": "dft", "energy_above_hull_meV_per_atom": 42}, "notes_on_the_results": {"notes": ["By their coarse meshes of k-points, the list's energies can be several meV off.", "The polarisation is averaged over about 0.1 eV, and is negative since it favours the minority spin.", "The magnetic order is undecided, since the lowest states are too close to rank with confidence. One of them has opposed spins and no net moment, and the values are for another.", "This is the lowest state found from 11 collinear starts. The list's distances and energies, per magnetic atom, are from rougher runs with fewer k-points, on the structure relaxed from parallel spins. With the two compared states relaxed and with the full k-points, the best other state lies 1.9 meV per magnetic atom higher. The atoms that count as magnetic here are 6/7 of the Ni."]}}